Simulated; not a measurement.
{"formula": "TaC2H6SeCl5", "space_group": "Cmc2_1", "property": "electric field gradients and quadrupole couplings", "method": {"name": "r²SCAN+rVV10", "program": "dft", "known_error": "In our tests on 74 crystals, 83 quadrupole couplings of various elements lay typically 10% from the measured ones, and within 25% four times in five, though small ones can be far off."}, "notes": ["The gradients are for atoms at rest. Vzz is the tensor's principal value of largest size. A coupling is the size of eQVzz/h, for the isotope's tabulated quadrupole moment Q (Stone, IAEA, INDC(NDS)-0833, 2021). A site's number counts its element's sites in the structure's order.", "Spin–orbit coupling is left out, which can move the gradients at and beside Ta. In our tests it moved some heavy elements' by next to nothing, and Bi's in Bi₂Se₃ by over half.", "Our tests had no ²H. Where water or a CH₃, NH₃ or NH₄ group turns, a measured coupling is an average, and can be far smaller.", "The remaining notes are on the crystal's structure and ground state.", "In a crystal of molecules, the gap in r²SCAN+rVV10 was typically 35 to 45% narrower than by G₀W₀ in our tests."], "structure": {"cell": {"a": 7.995, "b": 11.837, "c": 10.759}, "sites": [["Ta", "4a", 0, 0.2072, 0], ["C", "8b", 0.1803, 0.4459, 0.1929], ["H", "8b", 0.1723, 0.4709, 0.7352], ["H", "8b", 0.1639, 0.3788, 0.261], ["H", "8b", 0.2023, 0.0639, 0.6433], ["Se", "4a", 0, 0.4359, 0.0716], ["Cl", "4a", 0, 0.0193, 0.9454], ["Cl", "4a", 0, 0.1736, 0.2131], ["Cl", "4a", 0, 0.277, 0.7966], ["Cl", "8b", 0.2115, 0.269, 0.5032]], "relaxed_in": "r²SCAN+rVV10", "starting_structure": "a calculated one from the Materials Project"}, "values": {"sites": {"Ta": {"Vzz_1e21_V_per_m2": 16.3, "asymmetry": 0.09, "isotope": "181Ta", "quadrupole_coupling_size_MHz": 1252, "highest_NQR_line_MHz": 268}, "C": {"Vzz_1e21_V_per_m2": 3.37, "asymmetry": 0.03}, "H1": {"Vzz_1e21_V_per_m2": 2.8, "asymmetry": 0.03, "isotope": "2H", "quadrupole_coupling_size_MHz": 0.193, "highest_NQR_line_MHz": 0.147}, "H2": {"Vzz_1e21_V_per_m2": 2.78, "asymmetry": 0.03, "isotope": "2H", "quadrupole_coupling_size_MHz": 0.192, "highest_NQR_line_MHz": 0.146}, "H3": {"Vzz_1e21_V_per_m2": 2.84, "asymmetry": 0.04, "isotope": "2H", "quadrupole_coupling_size_MHz": 0.196, "highest_NQR_line_MHz": 0.149}, "Se": {"Vzz_1e21_V_per_m2": -38.6, "asymmetry": 0.58}, "Cl1": {"Vzz_1e21_V_per_m2": 7.12, "asymmetry": 0.09, "Vzz_axis": "towards a neighbouring Ta", "isotope": "35Cl", "quadrupole_coupling_size_MHz": 14.1, "highest_NQR_line_MHz": 7.04}, "Cl2": {"Vzz_1e21_V_per_m2": 7.65, "asymmetry": 0.4, "Vzz_axis": "towards a neighbouring Ta", "isotope": "35Cl", "quadrupole_coupling_size_MHz": 15.1, "highest_NQR_line_MHz": 7.76}, "Cl3": {"Vzz_1e21_V_per_m2": 8.01, "asymmetry": 0.67, "Vzz_axis": "towards a neighbouring Ta", "isotope": "35Cl", "quadrupole_coupling_size_MHz": 15.8, "highest_NQR_line_MHz": 8.48}, "Cl4": {"Vzz_1e21_V_per_m2": 8.1, "asymmetry": 0.54, "Vzz_axis": "at 15° to its shortest bond (to Ta)", "isotope": "35Cl", "quadrupole_coupling_size_MHz": 16.0, "highest_NQR_line_MHz": 8.39}}}, "ground_state": {"method": "r²SCAN+rVV10", "program": "dft", "energy_above_hull_meV_per_atom": 19, "magnetic_order": "none"}, "notes_on_the_results": {"notes": ["By Löwdin's projections, Cl2's p orbital along the axis of Vzz holds 1.69 electrons, and the two across it 1.83 each on average; Cl3's p orbital along the axis of Vzz holds 1.69 electrons, and the two across it 1.84 each on average; Cl4's p orbital along the axis of Vzz holds 1.68 electrons, and the two across it 1.83 each on average. These counts move charge from anions to cations, so they compare only between sites with like neighbours, and to about 0.03 electron. In our tests an imbalance of under 0.2 electron followed the gradient poorly."]}, "run_times": {"this_property": ["r²SCAN+rVV10 single point with electric field gradients (30 atoms, 96 k-points): 16 s on 16 vCPUs (AMD EPYC).", "r²SCAN+rVV10 single point (30 atoms, 96 k-points): 26 s on 16 vCPUs (AMD EPYC).", "Together these used 11 vCPU-minutes."]}}